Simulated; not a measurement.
{"formula": "KNaCmNbO5", "space_group": "P4/nmm", "property": "band gap", "method": {"name": "HSE06, without phonons or spin–orbit coupling, but for the values that name the coupling", "program": "dft", "known_error": "We have no test on such magnets, and in our tests on four magnetic dioxides of actinides HSE06 missed the measured gap by 0.3 eV on average."}, "notes": ["That is with the moments along c, and is only an estimate, since a magnet's band edges may be other states in the two methods.", "The remaining notes are on the crystal's structure and ground state.", "Nearly all the compounds of Cm from which the hull is built are copies of like elements' compounds, so a missing competing phase is likelier than usual.", "r²SCAN can choose the wrong magnetic order, or give one to a crystal that really has none."], "values": {"band_gap_eV": 4.19, "gap_type": "direct", "valence_top_at": "Z", "conduction_bottom_at": "Z", "least_direct_gap_eV": 4.19, "band_gap_with_spin_orbit_eV": 3.91}, "structure": {"origin_choice": 2, "cell": {"a": 5.719, "c": 8.229}, "sites": [["K", "2a", 0.75, 0.25, 0], ["Na", "2c", 0.25, 0.25, 0.2421], ["Cm", "2b", 0.75, 0.25, 0.5], ["Nb", "2c", 0.25, 0.25, 0.743], ["O", "2c", 0.25, 0.25, 0.9664], ["O", "8j", 0.0194, 0.0194, 0.6715]], "relaxed_in": "r²SCAN", "starting_structure": "a guess, made by putting other elements into another crystal's structure, with its cell estimated from like compounds, by learned potentials and a fit to DFT's volumes"}, "ground_state": {"method": "r²SCAN", "program": "dft", "energy_above_hull_meV_per_atom": 0, "band_gap_eV": 2.89, "band_gap_with_spin_orbit_eV": 2.62, "magnetic_order": "antiferromagnetic"}, "notes_on_the_results": {"notes": ["The valence bands are as high at Γ, to within 0.01 eV.", "The gap with spin–orbit coupling is HSE06's, less the 0.28 eV that the coupling takes from the gap in r²SCAN on this structure."]}, "run_times": {"this_property": ["HSE06 single point (18 atoms, 32 k-points, spin-polarised): 1.8 min on 16 vCPUs (Intel Xeon)."]}}